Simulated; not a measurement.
{"formula": "Rb3TlCr2O8", "space_group": "P-3m1", "property": "relaxed structure and formation energy", "method": {"name": "r²SCAN", "program": "our DFT code", "known_error": "On oxides and halides in our tests, it missed measured formation enthalpies by 0.07 eV per atom and volumes by 1% on average. Its competing phases and elements may have used any of our builds. Put on one zero, their energies agreed within 0.13 meV per atom in nine of ten, but about one magnetic run in fifty ended in another state."}, "notes": ["A learned potential took the relaxation's first steps, and DFT finished it. No distortion of lower symmetry was looked for, except any that an order of spins or orbitals brings, so the crystal may be unstable against one.", "The values with spin–orbit coupling rest on a further run, with no atom moved. All the others leave it out. In our tests on six compounds, our DFT code and VASP differed by 0.01 eV per atom on average in the coupling's effect on the formation energy.", "The hull is built from a list of measured and predicted phases of these elements, in the same method. Most of those were relaxed by a learned potential and then loosely by DFT, which in a few left the potential's cell as it was.", "In our tests the cohesive energies of 22 transition metals missed by 0.4 eV per atom on average, and a compound carries its elements' errors in proportion.", "Without spin–orbit coupling, which lowers free atoms of Tl, Pb, Bi and Po, the cohesive energy is too high.", "A label such as Rb1 counts that element's sites, in the structure's order.", "Our list of phases has no other structure of this formula, so none was compared.", "In a chromate or an alkali metal's vanadate, the gap in r²SCAN can be too wide, as four were by 15 to 23% in our tests."], "values": {"formation_energy_eV_per_atom": -1.972, "energy_above_hull_meV_per_atom": 26, "cohesive_energy_eV_per_atom": 4.4, "band_gap_eV": 2.82, "gap_is_direct": false, "least_direct_gap_eV": 2.89, "density_g_per_cm3": 4.33, "volume_Å3_per_atom": 18.97, "magnetic_order": "none", "formation_energy_with_spin_orbit_eV_per_atom": -1.959, "band_gap_with_spin_orbit_eV": 2.79, "least_direct_gap_with_spin_orbit_eV": 2.82, "dimensions_of_bonding": 3, "is_polar": false, "nearest_neighbours_Å": {"Cr–O": 1.62, "Tl–O": 2.69, "Rb–O": 2.73}, "neighbours": {"Rb1": "12 O (6 at 3.02 and 6 at 3.55 Å)", "Rb2": "10 O (1 at 2.73, 6 at 3.11 and 3 at 3.56 Å)", "Tl": "6 O at 2.69 Å [TlO₆ octahedron, angles 80 to 100°]", "Cr": "4 O (1 at 1.62 and 3 at 1.65 Å) [CrO₄ tetrahedron]", "O1": "1 Cr at 1.62 Å and 4 Rb (1 at 2.73 and 3 at 3.55 Å)", "O2": "1 Cr at 1.65 Å, 1 Tl at 2.69 Å (Cr–O–Tl 158°) and 4 Rb (1 at 3.02, 2 at 3.11 and 1 at 3.56 Å)"}, "shortest_distances_of_other_pairs_Å": {"Rb–Cr": 3.68, "Rb–Tl": 3.82}, "lowest_mixture_of_other_formulas": [{"formula": "Rb2CrO4", "space_group": "Pnma", "share_of_atoms": 0.75, "formation_energy_eV_per_atom": -2.148, "structure_is_from": "the Materials Project"}, {"formula": "Tl2CrO4", "space_group": "C2/m", "share_of_atoms": 0.25, "formation_energy_eV_per_atom": -1.543, "structure_is_from": "the Materials Project"}], "energy_above_that_mixture_meV_per_atom": 26}, "structure": {"cell": {"a": 6.145, "c": 8.122}, "sites": [["Rb", "1a", 0, 0, 0], ["Rb", "2d", "1/3", "2/3", 0.3269], ["Tl", "1b", 0, 0, 0.5], ["Cr", "2d", "1/3", "2/3", 0.7911], ["O", "2d", "1/3", "2/3", 0.9905], ["O", "6i", 0.1877, 0.8123, 0.7209]], "relaxed_in": "r²SCAN", "before_relaxation": {"source": "a calculated one from the Alexandria database", "space_group": "P-3m1", "cell": {"a": 6.292, "c": 8.275}, "sites": [["Rb", "1a", 0, 0, 0], ["Rb", "2d", "1/3", "2/3", 0.3181], ["Tl", "1b", 0, 0, 0.5], ["Cr", "2d", "1/3", "2/3", 0.7863], ["O", "2d", "1/3", "2/3", 0.9853], ["O", "6i", 0.1885, 0.8115, 0.7174]]}}, "notes_on_the_results": {"notes": ["Through its 6 O, Tl shares corners with 6 Cr. Through its 4 O, Cr shares corners with 3 Tl. That count leaves out Rb.", "The formation energy is relative to bcc Rb, hcp Tl, antiferromagnetic bcc Cr and O₂ molecules.", "No moments survive from a start with parallel spins.", "The band gap is indirect, from H to L. The least direct gap lies at a point near k = (0.36, 0.28, 0.5). Here k is in the reciprocal axes of the conventional cell."]}, "run_times": {"relaxation_and_ground_state": ["The learned potential PET-OMat, first guess at the structure, which DFT may not use (14 atoms): 9 s on 4 vCPUs (Intel Xeon).", "Our DFT code, r²SCAN single point, 3 runs (14 atoms): from 6 s (36 k-points) to 15 s (144 k-points) on 4 vCPUs (AMD EPYC), summing to 35 s.", "Our DFT code, r²SCAN relaxation (14 atoms, 36 k-points, 7 steps): 21 s on 4 vCPUs (AMD EPYC).", "Our DFT code, r²SCAN single point with band energies, 3 runs (14 atoms, 36 k-points): from 11 s (bands at 12 k-points) to 27 s (bands at 47 k-points) on 4 vCPUs (AMD EPYC), summing to 54 s.", "Our DFT code, r²SCAN+SOC single point with band energies (14 atoms, 36 k-points, bands at 10 k-points): 6 s on 16 vCPUs (Intel Xeon).", "Together these used 9.5 vCPU-minutes."]}}